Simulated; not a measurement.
{"formula": "K2PdAs2", "space_group": "Cmcm", "property": "lattice thermal conductivity", "of": {"temperature_K": 300}, "method": {"name": "the phonons' Boltzmann equation with three-phonon, four-phonon and isotope scattering, and wave-like tunnelling between branches, on forces from r²SCAN+rVV10", "program": "The DFT code, phono3py 4.13 and FourPhonon 1.3, with our own scripts for the force constants", "known_error": "In our test of r²SCAN near 300 K on 7 crystals with such strongly damped phonons, it was typically a factor of 1.4 from the measured value, and mostly too low."}, "notes": ["The crystal is taken as perfectly ordered, and any mixing of its elements on one kind of site, as in a solid solution, would usually lower the conductivity, and greatly if their masses differ widely.", "The conductivity is a mean over directions, for the perfect lattice as it is at 0 K, whether or not that survives to this temperature.", "The force constants were fitted to the forces in 128 randomly displaced supercells, with Born charges found by perturbation theory with r²SCAN.", "The strongest bonds set the cubic forces' share, which says little of a loosely held atom.", "The carriers' medians are weighted by the heat that each mode carries, and that of the free path needn't be the product of the other two. These medians follow whichever modes still carry the heat, so more scattering can raise them.", "Branches are counted from the lowest at each wavevector.", "The phonons' mesh has 990 wavevectors, and a listed mode's share of the heat is that of all its equivalent wavevectors together. The modes nearest Γ also stand for the longer waves that the mesh misses, so their shares, and those of the lowest frequencies, depend on the mesh.", "Tunnelling between branches is in the conductivity, and is left out of the shares of the heat and of the medians.", "An element's sites are numbered in the order in which the structure lists them.", "Wavevectors q are in the reciprocal axes of the conventional cell."], "caution": "Some of these results are doubtful; see the notes after them.", "values": {"conductivity_W_per_m_K": 0.93, "conductivity_by_axis_W_per_m_K": {"a": 0.77, "b": 0.81, "c": 1.2}, "isotopically_pure_conductivity_W_per_m_K": 0.93, "conductivity_in_100_nm_grains_W_per_m_K": 0.71, "conductivity_by_axis_within_one_100_nm_grain_W_per_m_K": {"a": 0.61, "b": 0.56, "c": 0.96}, "frequency_below_which_heat_is_carried_in_100_nm_grains_cm-1": {"50%": 33, "90%": 98}, "percent_of_heat_by_the_lowest_three_branches_in_100_nm_grains": 77, "lattice_thermal_diffusivity_mm2_per_s": 0.64, "isochoric_heat_capacity_MJ_per_m3_K": 1.46, "heat_carriers": {"median_free_path_nm": 18, "median_speed_km_per_s": 1.8, "median_lifetime_ps": 9.1, "percent_of_heat_capacity_that_carries_half_the_heat": 0.67}, "frequency_below_which_heat_is_carried_cm-1": {"50%": 26, "90%": 87}, "percent_of_heat_by_frequency_cm-1": {"0 to 20": 33, "20 to 40": 40, "40 to 60": 13, "60 to 80": 2, "80 to 100": 4, "100 to 120": 3, "over 120": 4}, "percent_of_heat_by_branch": {"1": 25, "2": 32, "3": 26, "4": 2, "5": 1, "6": 2, "7 to 30": 12}, "modes_that_carry_the_most_heat": [{"branch": 2, "at": "q = (0, 1/5, 0)", "equivalent_wavevectors": 2, "frequency_cm-1": 10, "speed_km_per_s": 2.1, "lifetime_ps": 170, "percent_of_heat": 4.3}, {"branch": 2, "at": "q = (0, 0, 1/11)", "equivalent_wavevectors": 2, "frequency_cm-1": 11, "speed_km_per_s": 2.2, "lifetime_ps": 100, "percent_of_heat": 3.1}, {"branch": 3, "at": "q = (1/9, 0, 0)", "equivalent_wavevectors": 2, "frequency_cm-1": 18, "speed_km_per_s": 2.9, "lifetime_ps": 40, "percent_of_heat": 2.7}, {"branch": 3, "at": "q = (0, 1/5, 1/11)", "equivalent_wavevectors": 4, "frequency_cm-1": 25, "speed_km_per_s": 3.4, "lifetime_ps": 20, "percent_of_heat": 2.7}, {"branch": 3, "at": "q = (0, 1/5, 0)", "equivalent_wavevectors": 2, "frequency_cm-1": 14, "speed_km_per_s": 2.9, "lifetime_ps": 55, "percent_of_heat": 2.6}, {"branch": 2, "at": "q = (1/9, 1/5, 1/11)", "equivalent_wavevectors": 8, "frequency_cm-1": 20, "speed_km_per_s": 2.1, "lifetime_ps": 22, "percent_of_heat": 2.0}, {"branch": 3, "at": "q = (0, 0, 1/11)", "equivalent_wavevectors": 2, "frequency_cm-1": 19, "speed_km_per_s": 3.6, "lifetime_ps": 23, "percent_of_heat": 2.0}, {"branch": 3, "at": "q = (1/9, 1/5, 0)", "equivalent_wavevectors": 4, "frequency_cm-1": 24, "speed_km_per_s": 3.0, "lifetime_ps": 18, "percent_of_heat": 2.0}], "heat_capacity_weighted_anharmonic_linewidth_percent_of_frequency": 4.3, "cubic_forces_at_classical_thermal_displacements_percent_of_harmonic": 23, "four_phonon_percent_of_heat_carrying_phonons_scattering": 10, "tunnelling_percent_of_conductivity": 11}, "structure": {"cell": {"a": 6.437, "b": 14.308, "c": 5.954}, "sites": [["K", "4c", 0, 0.2046, 0.25], ["K", "4c", 0, 0.5821, 0.25], ["Pd", "4a", 0, 0, 0], ["As", "8g", 0.1871, 0.8869, 0.25]], "relaxed_in": "r²SCAN+rVV10", "starting_structure": "a calculated one from the Materials Project"}, "ground_state": {"method": "r²SCAN+rVV10", "program": "dft", "energy_above_hull_meV_per_atom": 0, "magnetic_order": "none"}, "notes_on_the_results": {"notes": ["The conductivity would be 11% higher without four-phonon scattering, and unchanged in the relaxation-time approximation.", "Our own correction for the longest sound waves, which phono3py's mesh samples poorly, gives 12% of the conductivity.", "The grains' walls are taken to scatter every phonon. The conductivity in grains includes 0.10 W/(m K) of tunnelling, which was calculated again with the walls' scattering added to the modes' widths. The values by axis within one grain include tunnelling.", "Tunnelling isn't calculated again for the mean values without four-phonon scattering and with one isotope of each element, but is held at 0.10 W/(m K).", "By the fitted force constants, the lowest optical mode at Γ is 47 cm⁻¹, with 99% of its kinetic energy on As; and the lowest mode of the waves that double the cell, at q = (1/2, 1/2, 0), is 33 cm⁻¹, moving the atoms mostly along c, with 50% of its kinetic energy on As, 38% on Pd and 12% on K (12% on K1). Under 40 cm⁻¹ the fit can be off by tens of cm⁻¹, and can hide a weak instability. A mode can be low because its atoms are heavy, so these shares needn't show which atom is held most loosely.", "At 300 K its phonons are strongly damped. Heat then also shifts their frequencies, which is left out, and can change the value by a third or more.", "A separate calculation of its harmonic spectrum, by frozen waves, found no imaginary mode at its own wavevectors.", "The remaining notes are on the crystal's structure and ground state.", "At its size, the gap in r²SCAN+rVV10 is typically 20 to 40% too narrow, by our tests, and can be under half the real one."]}, "run_times": {"this_property": ["Drawing of randomly displaced supercells: 2 s on 4 vCPUs (AMD EPYC).", "r²SCAN+rVV10 single point, 132 runs: from 8 s (30 atoms, 9 k-points) to 30 s (50 atoms, 12 k-points) on 16 vCPUs (AMD EPYC), summing to 32 min.", "r²SCAN DFPT permittivity and Born charges with their ground state (10 atoms, 96 k-points, 810-point k-mesh for the density and further k-points of its own for the field's response): 2.3 min on 16 vCPUs (AMD EPYC).", "phono3py and FourPhonon, phonon Boltzmann transport with three-phonon scattering and randomly sampled four-phonon processes, after a fit of force constants to given forces (10 atoms, 990 three-phonon q-points): 3.8 min on 16 vCPUs (AMD EPYC).", "Together these used 10 vCPU-hours."]}}